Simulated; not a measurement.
{"formula": "Fe2Ni9Ag", "space_group": "P4/mmm", "property": "relaxed structure and formation energy", "method": {"name": "r²SCAN", "program": "dft", "known_error": "On magnetic metals in our tests, it missed measured formation enthalpies by 0.08 eV per atom and volumes by 2% on average. Its competing phases and elements may have used any of our builds. Put on one zero, their energies agreed within 0.13 meV per atom in nine of ten, but about one magnetic run in fifty ended in another state."}, "notes": ["A learned potential took the relaxation's first steps, and DFT finished it. No distortion of lower symmetry was looked for, except any that an order of spins or orbitals brings, so the crystal may be unstable against one.", "The hull is built from a list of measured and predicted phases of these elements, in the same method. Most of those were relaxed by a learned potential and then loosely by DFT, which in a few left the potential's cell as it was.", "In our tests the cohesive energies of 22 transition metals missed by 0.4 eV per atom on average, and a compound carries its elements' errors in proportion.", "The states at the Fermi level are averaged over about 0.1 eV.", "A label such as Ni1 counts that element's sites, in the structure's order.", "The formation energy is relative to ferromagnetic bcc Fe, ferromagnetic fcc Ni and fcc Ag.", "Our list of phases has no other structure of this formula, so none was compared.", "r²SCAN puts the magnetic metals Cr, Fe and Co too low in energy beside many of their compounds, so one that has been made can seem unstable, most of all where that element is among its competing phases. In our tests, the formation energies of CoSb, Co₂P, Zr₂Co, HfCo₂, FeGe, FeSi and Cr₃Si lay about 0.1 to 0.2 eV per atom above measured ones, but those of Pt's alloys with Cr or Fe (CrPt₃, FePt, FePt₃ and Fe₃Pt) lay about as far below.", "r²SCAN can give a metal moments that are too large, or that the real one lacks, and can choose the wrong order."], "values": {"formation_energy_eV_per_atom": 0.0, "energy_above_hull_meV_per_atom": 88, "cohesive_energy_eV_per_atom": 4.51, "band_gap_eV": 0.0, "states_at_fermi_level_per_eV_per_atom": 0.64, "unenhanced_sommerfeld_coefficient_mJ_per_K2_per_mol_of_atoms": 1.51, "density_g_per_cm3": 9.18, "volume_Å3_per_atom": 11.27, "magnetic_order": "ferromagnetic", "kind_of_order_is_decided_in_this_method": true, "net_moment_μB_per_formula_unit": 12.36, "dimensions_of_bonding": 3, "is_polar": false, "nearest_neighbours_Å": {"Fe–Ni": 2.44, "Ni–Ni": 2.47, "Ni–Ag": 2.52}, "neighbours": {"Fe": "12 Ni (4 at 2.44, 4 at 2.50 and 4 at 2.52 Å) [cuboctahedron]", "Ni1": "4 Ag at 2.52 Å and 8 Ni at 2.61 Å [cuboctahedron]", "Ni2": "8 Ni (4 at 2.47 and 4 at 2.52 Å) and 4 Fe at 2.50 Å [cuboctahedron]", "Ni3": "8 Ni at 2.47 Å and 4 Fe at 2.52 Å [cuboctahedron]", "Ni4": "2 Fe at 2.44 Å, 8 Ni (2 at 2.47, 4 at 2.52 and 2 at 2.61 Å) and 2 Ag at 2.61 Å [cuboctahedron]", "Ag": "12 Ni (4 at 2.52 and 8 at 2.61 Å) [cuboctahedron]"}, "shortest_distances_of_other_pairs_Å": {"Fe–Fe": 3.5, "Ag–Ag": 3.56, "Fe–Ag": 3.58}, "lowest_mixture_of_other_formulas": [{"formula": "FeNi3", "space_group": "Pm-3m", "share_of_atoms": 0.467, "formation_energy_eV_per_atom": -0.13, "structure_is_from": "the Materials Project"}, {"formula": "FeNi8", "space_group": "I4/mmm", "share_of_atoms": 0.45, "formation_energy_eV_per_atom": -0.06, "structure_is_from": "Alexandria"}, {"formula": "Ag", "share_of_atoms": 0.083}], "energy_above_that_mixture_meV_per_atom": 88}, "structure": {"cell": {"a": 3.56, "c": 10.67}, "sites": [["Fe", "2g", 0, 0, 0.3358], ["Ni", "1c", 0.5, 0.5, 0], ["Ni", "2e", 0, 0.5, 0.5], ["Ni", "2h", 0.5, 0.5, 0.3389], ["Ni", "4i", 0, 0.5, 0.1789], ["Ag", "1a", 0, 0, 0]], "relaxed_in": "r²SCAN", "before_relaxation": {"source": "a guess, made by putting other elements into a known structure and scaling its cell", "space_group": "P4/mmm", "cell": {"a": 3.581, "c": 10.726}, "sites": [["Fe", "2g", 0, 0, 0.3311], ["Ni", "1c", 0.5, 0.5, 0], ["Ni", "2e", 0, 0.5, 0.5], ["Ni", "2h", 0.5, 0.5, 0.3345], ["Ni", "4i", 0, 0.5, 0.1688], ["Ag", "1a", 0, 0, 0]]}}, "run_times": {"relaxation_and_ground_state": ["The learned potential PET-OMat, first guess at the structure, which DFT may not use (12 atoms): 7 s on 4 vCPUs (AMD EPYC).", "r²SCAN single point, 7 runs (12 atoms): from 19 s (324 k-points, light settings) to 49 s (324 k-points, spin-polarised, light settings) on 4 vCPUs (Intel Xeon), summing to 4.2 min.", "r²SCAN single point, 13 runs (spin-polarised): from 16 s (24 atoms, 200 k-points, light settings) to 2.9 min (48 atoms, 96 k-points, light settings) on 16 vCPUs, summing to 11 min.", "r²SCAN relaxation, 2 runs (spin-polarised, 5 steps): 15 s (12 atoms, 288 k-points) and 45 s (24 atoms, 392 k-points) on 16 vCPUs (AMD EPYC).", "r²SCAN single point with band energies (12 atoms, 726 k-points, bands at 175 k-points, spin-polarised): 53 s on 16 vCPUs (Intel Xeon).", "Together these used 3.6 vCPU-hours."]}}